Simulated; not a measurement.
{"formula": "YCuS2", "space_group": "Pnma", "property": "large polarons", "method": {"name": "r²SCAN, by Fröhlich's model and Feynman's solution of it, from the band masses, the Born charges and the vibrations at Γ", "program": "dft", "known_error": "In our tests on six simple semiconductors and halides, the electrons' coupling lay within 20% of the value that follows from measurements in five (listed by Devreese, arXiv:cond-mat/0004497) and was half of it in CuCl (whose measured phonon we took from memory), and holes, edges of d or f bands and compounds of Pb, Bi or Po weren't tested."}, "notes": ["Masses are in electron masses, at the polar phonons' energy from each band edge, and α is the Fröhlich coupling. The model leaves out short-range forces, which can trap a carrier whatever its α.", "Here k is in the reciprocal vectors of the cell that is given.", "The remaining notes are on the crystal's structure and ground state.", "r²SCAN puts Cu's and Ag's filled d levels too high, so such a compound's gap is typically 0.6 to 1.1 eV too narrow, and can close."], "values": {"electron_frohlich_coupling": null, "electron_polaron_binding_meV": null, "electron_polaron_mass_m_e": null, "hole_frohlich_coupling": 1.43, "hole_polaron_binding_meV": 53, "hole_polaron_mass_m_e": 1.5, "mean_longitudinal_polar_phonon_meV": 36}, "structure": {"cell": {"a": 13.449, "b": 3.947, "c": 6.245}, "sites": [["Y", "4c", 0.1344, 0.25, 0.0023], ["Cu", "4c", 0.4564, 0.25, 0.1214], ["S", "4c", 0.2978, 0.25, 0.2562], ["S", "4c", 0.4612, 0.25, 0.7461]], "relaxed_in": "r²SCAN", "starting_structure": "a measured one from the Crystallography Open Database"}, "ground_state": {"method": "r²SCAN", "program": "dft", "energy_above_hull_meV_per_atom": 0, "magnetic_order": "none"}, "notes_on_the_results": {"notes": ["ε∞ is 7.11 and ε₀ is 14.4, and 1/ε∞ − 1/ε₀, as a mean over directions, is 0.0713. The longitudinal polar modes that screen most lie between 31 and 45 meV.", "Electrons, at a point near k = (0, 0, 0.3): the conductivity mass is 0.91, and α uses ⟨√m⟩² = 1.2. Summed over the polar modes, α is 1.52, and with a mean phonon of 36 meV the length √(ħ/2mω) is 9.6 Å. The polaron is bound by 55.6 meV, and its mass is 1.3. With the band's anisotropy, the coupling adds to the polaron's mass, to first order, as α = 2.08 would in a round band. By direction and band, the masses run from about 0.37 to 3.8 or more, so one mass stands for them only roughly. None of these numbers for the electrons counts as a value, since in r²SCAN another valley at the zone-boundary point k = (0.5, 0, 0.5), or a flat stretch of the band, lies within 0.05 eV of their edge, and the model leaves that out.", "Holes, at Γ: the conductivity mass is 1.1, and α uses ⟨√m⟩² = 1.0. Summed over the polar modes, α is 1.43, and with a mean phonon of 36 meV the length √(ħ/2mω) is 10.1 Å. The polaron is bound by 52.6 meV, and its mass is 1.5. With the band's anisotropy, the coupling adds to the polaron's mass, to first order, as α = 1.67 would in a round band. By direction and band, the masses run from about 0.43 to 1.9 or more, so one mass stands for them only roughly.", "Each band within 0.12 eV of an edge is calculated out to 0.4 Å⁻¹ from it, and interpolated smoothly between the calculated directions. The conductivity mass is from the carriers' mean squared speed in those bands, by Boltzmann's weights. Their kT is set to two fifths of the phonons' energy, so that a parabolic band's current would be carried at that energy.", "For the coupling and the range of masses, a band is taken as a parabola in each direction, which understates α and the polaron's mass where it flattens further out. Where it doesn't reach the phonons' energy, the parabola is fitted where it comes nearest to that, and is rough. In the coupling, a split-off band counts by its Boltzmann factor at 300 K, or is left out if it's over 0.04 eV away and flat in some direction. A polaron's mass is the conductivity mass times the factor that Feynman's whole solution gives for the ellipsoid that best fits its band."]}, "run_times": {"this_property": ["r²SCAN DFPT Γ-point phonons, permittivity and Born charges with their ground state (16 atoms, 48 k-points, 384-point k-mesh for the field's response in a reduced basis): 9.0 min on 16 vCPUs (Intel Xeon).", "r²SCAN single point with band energies, 2 runs (16 atoms, 30 k-points): 10 s (bands at 56 k-points) and 15 s (bands at 105 k-points) on 16 vCPUs (AMD EPYC).", "r²SCAN single point with band energies, 3 runs (16 atoms, 30 k-points): from 12 s (bands at 4 k-points) to 13 s (bands at 11 k-points) on 4 vCPUs (AMD EPYC), summing to 38 s.", "Together these used 2.5 vCPU-hours."]}}